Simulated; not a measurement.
{"formula": "ScZrPt2", "space_group": "Cmcm", "property": "orbital make-up of the electronic states", "method": {"name": "r²SCAN, with Löwdin's projections of the states", "program": "our DFT code", "known_error": "In our tests on 61 crystals, our DFT code and VASP agreed within 0.05 eV on a centre and 1 point on a share nine times in ten, but another choice of orbitals often changes a share by 10 to 60% of itself, and typically moves a centre by 0.1 eV, or by 0.3 for an early metal's d and 0.7 for a metal's p."}, "notes": ["Our DFT code projects the states on free atoms' orbitals, made orthogonal by Löwdin's method, and our own script averages over energy, so counts and shares are approximate.", "A shell's centre is the mean energy of the middle 80% of its filled states, over all its element's atoms, and its marks are the means around their 10% and 90% points. Its count includes its share of the bonds, so a formally empty shell has one too.", "Energies are from the Fermi level, and states are counted down to −12 eV, or −17 for Sc 3d and Zr 4d. A shell may have gaps between its marks, so its centre is a mean and needn't be a level. Weight in a distant band can pull a mark far out, and the centre too.", "Densities of states are of both spins, and are converged to about 5%, except beside narrow peaks and in dips. Those at the Fermi level are averaged over about 0.1 eV, so beside a steep edge they take in its tail.", "The rest of the states lies in shells that aren't named, such as most elements' outer s, or in no orbital, as between the atoms. Most metals' empty p shells aren't projected on, so their neighbours' counts and shares take in part of that weight.", "The d shell of Sc is wide enough to take in part of the neighbours' states, so its weight in the filled states and at the Fermi level can be too high.", "These states are calculated without spin–orbit coupling, which would split Pt 5d."], "structure": {"cell": {"a": 3.526, "b": 19.331, "c": 4.317}, "sites": [["Sc", "4c", 0, 0.0582, 0.25], ["Zr", "4c", 0, 0.8077, 0.25], ["Pt", "4c", 0, 0.4401, 0.25], ["Pt", "4c", 0, 0.6676, 0.25]], "relaxed_in": "r²SCAN", "starting_structure": "a calculated one from the Alexandria database"}, "values": {"filled_shells": {"Sc 3d": {"electrons_per_atom": 1.8, "centre_eV": -3.12, "lower_mark_eV": -5.5, "upper_mark_eV": -0.5}, "Zr 4d": {"electrons_per_atom": 2.9, "centre_eV": -2.95, "lower_mark_eV": -5.5, "upper_mark_eV": -0.5}, "Pt 5d": {"electrons_per_atom": 8.9, "centre_eV": -4.11, "lower_mark_eV": -5.3, "upper_mark_eV": -2.6}}, "states_at_the_fermi_level_per_eV_per_atom": 0.53, "mean_states_per_eV_per_atom_in_ranges_from_the_fermi_level": {"−1.5 to 0 eV": 0.45, "−0.3 to 0 eV": 0.42, "0 to 0.3 eV": 0.6, "0 to 1.5 eV": 0.97}, "shares_at_the_fermi_level_percent": {"Zr 4d": 34, "Sc 3d": 23, "Pt 5d": 16, "the rest": 27}, "states_at_the_fermi_level_per_eV_per_atom_of_its_element": {"Sc 3d": 0.49, "Zr 4d": 0.73, "Pt 5d": 0.17}}, "ground_state": {"method": "r²SCAN", "program": "our DFT code", "energy_above_hull_meV_per_atom": 30, "magnetic_order": "none"}, "notes_on_the_results": {"notes": ["Within 1.5 eV of the Fermi level the density of states, per eV and atom and averaged over about 0.1 eV, is highest (1.27) at +1.00 eV. Within 1.5 eV of the Fermi level it is lowest (0.24) at the lower end of that range."]}, "run_times": {"this_property": ["Our DFT code, r²SCAN single point with density of states (8 atoms, 800 k-points, 5,415-point k-mesh for the density of states): 36 s on 16 vCPUs (AMD EPYC)."]}}